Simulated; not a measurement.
{"formula": "V5W4Zn", "space_group": "P4/mmm", "property": "optical response and colour of a metal", "method": {"name": "r²SCAN", "program": "dft", "known_error": "In our tests on 21 metals, its reflectance near 633 nm missed the measured one by 4 percentage points in the median, but by 19 to 28 in copper, TiN and AuAl₂, and in an earlier test by 38 in VN."}, "notes": ["The spectrum is that of independent particles, without local fields or spin–orbit coupling. The free electrons' damping isn't calculated, but taken as 0.1 eV. The transitions between bands are smeared by 0.1 eV, and their lifetimes, which would smooth peaks and dips, are left out.", "A reflectance is a flat surface's at normal incidence, and the colour is that of its mirror reflection in daylight. They and ε are means over polarisations. The film is free-standing and has that mean ε, and the sunlight is AM1.5G. The sphere is far smaller than the wavelength, and a value for a range is a mean over photon energy.", "These are the figures of the magnetic order that is given, and can change much with that order. The plasma energy and colour can be far off if the moments are false.", "The lowest plasmon is taken as the first energy at which ε₁ rises through zero with an ε₂ under 2, or under 5 if that zero is sharp. The strongest peak of energy loss can lie far higher. Over 8 eV ε₁ often grazes zero, so the plasmon can be many eV wide, and another zero could have counted. Its energy hasn't been tested against measurement."], "caution": "The crystal's structure or ground state is in some doubt; see the notes after the results.", "values": {"unscreened_plasma_energy_of_free_electrons_eV": 4.47, "least_unscreened_plasma_energy_over_polarisations_eV": 2.37, "polarisation_of_plasmon_and_onset": "across c", "lowest_plasmon_eV": 23.0, "interband_onset_eV": null, "reflectance_percent": {"450 nm": 53, "550 nm": 54, "633 nm": 59, "650 nm": 60}, "permittivity_at_633_nm": {"ε1": -2.8, "ε2": 24}, "interband_ε2": {"0.5 eV": 104, "0.75 eV": 73, "1 eV": 52, "1.25 eV": 40, "1.5 eV": 32, "2 eV": 23, "3 eV": 21, "5 eV": 18}, "plasmonic_quality_−ε1/ε2_at_633_nm": 0.12, "colour_CIELAB": {"L*": 79, "a*": 2, "b*": 2, "C*": 3}, "sunlight_absorbed_by_an_opaque_piece_percent": 37, "daylight_through_a_10_nm_film_percent": 20, "width_of_hyperbolic_range_eV": 0.0, "absorption_of_a_small_sphere_in_water_um2_per_um3": {"400 to 700 nm": 11, "700 to 1350 nm": 3.9}, "mean_interband_ε2_from_800_to_2500_nm": 56}, "structure": {"cell": {"a": 3.085, "c": 15.047}, "sites": [["V", "1a", 0, 0, 0], ["V", "2g", 0, 0, 0.2035], ["V", "2g", 0, 0, 0.4012], ["W", "2h", 0.5, 0.5, 0.1012], ["W", "2h", 0.5, 0.5, 0.3053], ["Zn", "1d", 0.5, 0.5, 0.5]], "relaxed_in": "r²SCAN", "starting_structure": "a calculated one from the Alexandria database"}, "ground_state": {"method": "r²SCAN", "program": "dft", "energy_above_hull_meV_per_atom": 34, "magnetic_order": "antiferromagnetic"}, "notes_on_the_results": {"notes": ["The free electrons' plasma energy is 4.47 eV (5.2 across c and 2.4 along c). The plasmon is given for light polarised across c, where the crystal conducts best. That polarisation's ε₁ first rises through zero at 2.09 eV, but with an ε₂ of 21 that is too damped to count as a plasmon. The lowest zero that is sharp, or has little loss, is the plasmon at 23.00 eV.", "For light polarised across c, the ε₂ of the transitions between bands is already over 1 at 0.3 eV, the lowest energy that is looked at, so no onset is given. A clear window, in which it stays under 1 just above the plasmon, is looked for only where the plasmon lies under 5 eV.", "The absorption of a small sphere of it in water has no strong, clear peak between 0.5 and 5 eV, but rises to 29 μm² per μm³ by 5 eV. The sphere's plasmon needs ε₁ near −3.5 and a small ε₂.", "From 2.09 eV to 2.52 eV, ε₁ is negative for one polarisation and positive for another, and that is the widest of several such stretches. But to count as hyperbolic it has to be larger in size than ε₂ in both, and no such range is 0.05 eV wide. Within that stretch it comes nearest at 2.19 eV, where ε is 2.2 + 21i across c and −2.2 + 22i along c.", "The remaining notes are on the crystal's structure and ground state.", "DFT often gives a metal weak moments that the real one lacks, so this one's may not be real."]}, "run_times": {"this_property": ["r²SCAN single point with independent-particle optics (10 atoms, 676 k-points, 338-point k-mesh for the optics, 158 bands, k·p interpolation between the k-points, spin-polarised): 1.8 min on 16 vCPUs (AMD EPYC)."]}}